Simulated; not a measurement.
{"series": "Rh adatoms on bare faces of compounds and semiconductors", "what_changes": "the substrate", "about": "These values are gathered from the members' own records, and the series may have further members that aren't given here. A pair of members is compared in the methods that have both. The methods disagree on it if two put it in opposite orders, each by more than any stated margin, and it's otherwise too close to tell if one is within that margin. Signs are counted likewise. A percentage is null where the mean size is within the margin. Agreement between methods doesn't show that they're right.", "quantities": [{"quantity": "barrier for hopping, in the easiest direction, in eV", "methods_and_checks": ["Plane-wave PAW in the DFT code. Sites and paths were searched on a learned potential that was corrected to each member's first method, and were converged in every semilocal one, while any hybrid's values are single points. A barrier for hopping is the highest saddle on the lowest route that was found from the adatom's lowest site to a copy of it, less that site's energy. On flat faces, mostly of metals, r²SCAN+rVV10's barriers have a median error of 26% against 87 measurements, which misses our mark of 20%. Only 9 of them weren't on metals."], "members": [{"member": "bare AlN(10-10)", "r²SCAN+rVV10": 0.403, "rev-vdW-DF2": 0.464, "PBEsol": 0.637, "HSE06": 0.269}, {"member": "bare CoSi₂(111), ending in a Si–Co–Si trilayer", "r²SCAN+rVV10": 1.963, "rev-vdW-DF2": 1.776, "RPBE": 1.643}, {"member": "bare GaAs(110)", "note": "Its own record lists a doubt.", "r²SCAN+rVV10": 0.851, "rev-vdW-DF2": 0.863, "PBEsol": 1.01, "HSE06": 0.776}, {"member": "bare GaN(10-10)", "note": "Its own record lists a doubt.", "r²SCAN+rVV10": 0.175, "rev-vdW-DF2": 0.246, "PBEsol": 0.37, "HSE06": 0.017}, {"member": "bare InAs(110)", "note": "Its own record lists a doubt, and the adatom is only metastable on the surface. A rearranged structure has an adsorption energy of -4.41 eV in r²SCAN+rVV10.", "r²SCAN+rVV10": 0.583, "rev-vdW-DF2": 0.591, "PBEsol": 0.672, "HSE06": 0.497}, {"member": "bare MgO(100)", "r²SCAN+rVV10": 0.139, "rev-vdW-DF2": 0.138, "PBEsol": 0.128, "HSE06": 0.13}, {"member": "bare NiAl(110)", "r²SCAN+rVV10": 0.486, "rev-vdW-DF2": 0.489, "RPBE": 0.433}, {"member": "bare NiSi(010), in the setting Pnma, whose b is the shortest axis", "note": "Its own record lists a doubt.", "r²SCAN+rVV10": 1.349, "rev-vdW-DF2": 1.222, "RPBE": 1.12}, {"member": "bare RuAl(110)", "note": "Its own record lists a doubt.", "rev-vdW-DF2": 0.48, "r²SCAN+rVV10": 0.558, "RPBE": 0.455}, {"member": "bare RuO₂(110)", "note": "Its own record lists a doubt.", "r²SCAN+rVV10": 0.322, "RPBE": 0.435}, {"member": "bare TaC(100)", "r²SCAN+rVV10": 0.322, "rev-vdW-DF2": 0.364, "RPBE": 0.405}, {"member": "bare TiC(100)", "r²SCAN+rVV10": 0.293, "rev-vdW-DF2": 0.213, "RPBE": 0.223}, {"member": "bare TiN(100)", "note": "Its own record lists a doubt.", "r²SCAN+rVV10": 0.434, "rev-vdW-DF2": 0.418, "RPBE": 0.447}, {"member": "bare TiN(111), ending in Ti", "note": "Its own record lists a doubt.", "rev-vdW-DF2": 0.209, "r²SCAN+rVV10": 0.214, "RPBE": 0.2}, {"member": "bare WC(0001), ending in W", "r²SCAN+rVV10": 0.666, "rev-vdW-DF2": 0.679, "RPBE": 0.639}, {"member": "bare ZrN(100)", "note": "Its own record lists a doubt.", "r²SCAN+rVV10": 0.845, "rev-vdW-DF2": 0.843, "RPBE": 0.766}, {"member": "bare anatase TiO₂(101)", "note": "Its own record lists a doubt.", "rev-vdW-DF2": 0.819, "PBEsol": 1.155}, {"member": "bare cubic TaN(100), distorted", "note": "Its own record lists a doubt, and the adatom is only metastable on the surface.", "rev-vdW-DF2": 0.584}, {"member": "bare rutile TiO₂(110)", "note": "Its own record lists a doubt.", "r²SCAN+rVV10": 0.279, "rev-vdW-DF2": 0.292, "PBEsol": 0.342, "HSE06": 0.208}, {"member": "bare tetragonal W₂N(001), of the β-Mo₂N type", "note": "Its own record lists a doubt, and the adatom is only metastable on the surface.", "rev-vdW-DF2": 1.193, "r²SCAN+rVV10": 1.11, "RPBE": 1.242}, {"member": "bare wurtzite ZnO(10-10)", "note": "Its own record lists a doubt, and the adatom is only metastable on the surface. A rearranged structure has an adsorption energy of -2.45 eV in r²SCAN+rVV10.", "r²SCAN+rVV10": 0.309, "rev-vdW-DF2": 0.287, "PBEsol": 0.387, "HSE06": 0.13}, {"member": "bare α-Al₂O₃(0001)", "note": "Its own record lists a doubt.", "r²SCAN+rVV10": 0.45, "rev-vdW-DF2": 0.425, "PBEsol": 0.449, "HSE06": 0.318}, {"member": "bare β-Mo₂N(001)", "note": "Its own record lists a doubt.", "rev-vdW-DF2": 1.074, "r²SCAN+rVV10": 0.996, "RPBE": 1.085}, {"member": "bare β-Si₃N₄(0001)", "r²SCAN+rVV10": 2.094, "rev-vdW-DF2": 2.172, "PBEsol": 2.365, "HSE06": 1.936}, {"member": "bare θ-TaN(0001), ending in Ta", "note": "Its own record lists a doubt.", "rev-vdW-DF2": 0.465, "r²SCAN+rVV10": 0.45, "RPBE": 0.426}]}, {"quantity": "barrier for hopping, in any other direction, in eV", "methods_and_checks": ["Plane-wave PAW in the DFT code. Sites and paths were searched on a learned potential that was corrected to each member's first method, and were converged in every semilocal one, while any hybrid's values are single points. A barrier for hopping is the highest saddle on the lowest route that was found from the adatom's lowest site to a copy of it, less that site's energy. On flat faces, mostly of metals, r²SCAN+rVV10's barriers have a median error of 26% against 87 measurements, which misses our mark of 20%. Only 9 of them weren't on metals."], "members": [{"member": "bare AlN(10-10)", "r²SCAN+rVV10": 1.128, "rev-vdW-DF2": 1.233, "PBEsol": 1.332, "HSE06": 1.067}, {"member": "bare GaAs(110)", "note": "Its own record lists a doubt.", "r²SCAN+rVV10": 1.234, "rev-vdW-DF2": 1.066, "PBEsol": 1.086, "HSE06": 1.31}, {"member": "bare GaN(10-10)", "note": "Its own record lists a doubt.", "r²SCAN+rVV10": 0.977, "rev-vdW-DF2": 1.129, "PBEsol": 1.172, "HSE06": 0.954}, {"member": "bare InAs(110)", "note": "Its own record lists a doubt, and the adatom is only metastable on the surface. A rearranged structure has an adsorption energy of -4.41 eV in r²SCAN+rVV10.", "r²SCAN+rVV10": 1.545, "rev-vdW-DF2": 1.541, "PBEsol": 1.851, "HSE06": 1.204}, {"member": "bare NiSi(010), in the setting Pnma, whose b is the shortest axis", "note": "Its own record lists a doubt.", "r²SCAN+rVV10": 3.013, "rev-vdW-DF2": 2.778, "RPBE": 2.611}, {"member": "bare RuO₂(110)", "note": "Its own record lists a doubt.", "r²SCAN+rVV10": 0.566, "RPBE": 0.692}, {"member": "bare anatase TiO₂(101)", "note": "Its own record lists a doubt.", "rev-vdW-DF2": 0.988, "PBEsol": 1.386}, {"member": "bare cubic TaN(100), distorted", "note": "Its own record lists a doubt, and the adatom is only metastable on the surface.", "rev-vdW-DF2": 0.707, "RPBE": 0.575}, {"member": "bare rutile TiO₂(110)", "note": "Its own record lists a doubt.", "rev-vdW-DF2": 0.578, "PBEsol": 0.59}, {"member": "bare tetragonal W₂N(001), of the β-Mo₂N type", "note": "Its own record lists a doubt, and the adatom is only metastable on the surface.", "rev-vdW-DF2": 1.256, "r²SCAN+rVV10": 1.152, "RPBE": 1.306}, {"member": "bare wurtzite ZnO(10-10)", "note": "Its own record lists a doubt, and the adatom is only metastable on the surface. A rearranged structure has an adsorption energy of -2.45 eV in r²SCAN+rVV10.", "r²SCAN+rVV10": 0.896, "rev-vdW-DF2": 1.012, "PBEsol": 0.979, "HSE06": 0.933}, {"member": "bare β-Mo₂N(001)", "note": "Its own record lists a doubt.", "rev-vdW-DF2": 1.125, "r²SCAN+rVV10": 1.036, "RPBE": 1.117}]}, {"quantity": "adsorption energy, in eV", "methods_and_checks": ["Plane-wave PAW in the DFT code. Sites and paths were searched on a learned potential that was corrected to each member's first method, and were converged in every semilocal one, while any hybrid's values are single points. An adsorption energy is from the clean slab and the free atom, and is negative where the atom binds. Against 26 measured adsorption energies of metal atoms, nearly all on metals, r²SCAN+rVV10's median error is 26% (0.53 eV; always guessing the measured median gives 15%), and it binds too strongly in 21. That misses our mark of 10%."], "members": [{"member": "bare AlN(10-10)", "r²SCAN+rVV10": -3.366, "rev-vdW-DF2": -3.675, "PBEsol": -4.083, "HSE06+D3(BJ)": -3.187}, {"member": "bare C54-TiSi₂(001)", "note": "Its own record lists a doubt, and the adatom is only metastable on the surface. A rearranged structure has an adsorption energy of -7.74 eV in r²SCAN+rVV10.", "r²SCAN+rVV10": -6.342, "rev-vdW-DF2": -6.639, "RPBE": -5.737}, {"member": "bare CoSi₂(111), ending in a Si–Co–Si trilayer", "r²SCAN+rVV10": -6.665, "rev-vdW-DF2": -6.762, "RPBE": -5.846}, {"member": "bare GaAs(110)", "note": "Its own record lists a doubt.", "r²SCAN+rVV10": -4.508, "rev-vdW-DF2": -4.826, "PBEsol": -5.542, "HSE06+D3(BJ)": -4.177}, {"member": "bare GaN(10-10)", "note": "Its own record lists a doubt.", "r²SCAN+rVV10": -3.145, "rev-vdW-DF2": -3.424, "PBEsol": -3.759, "HSE06+D3(BJ)": -2.839}, {"member": "bare Ge(100), with buckled dimers (p(2×2))", "note": "Its own record lists a doubt, and the adatom is only metastable on the surface. A rearranged structure has an adsorption energy of -5.99 eV in r²SCAN+rVV10.", "r²SCAN+rVV10": -4.81, "rev-vdW-DF2": -5.057, "PBEsol": -5.988, "HSE06+D3(BJ)": -4.03}, {"member": "bare InAs(110)", "note": "Its own record lists a doubt, and the adatom is only metastable on the surface. A rearranged structure has an adsorption energy of -4.41 eV in r²SCAN+rVV10.", "r²SCAN+rVV10": -4.136, "rev-vdW-DF2": -4.545, "PBEsol": -5.165, "HSE06+D3(BJ)": -3.755}, {"member": "bare InP(110)", "note": "Its own record lists a doubt, and the adatom is only metastable on the surface. A rearranged structure has an adsorption energy of -4.81 eV in r²SCAN+rVV10.", "r²SCAN+rVV10": -4.277, "rev-vdW-DF2": -4.668, "PBEsol": -5.333, "HSE06+D3(BJ)": -3.834}, {"member": "bare MgO(100)", "r²SCAN+rVV10": -1.516, "rev-vdW-DF2": -1.721, "PBEsol": -1.972, "HSE06+D3(BJ)": -1.468}, {"member": "bare NiAl(110)", "r²SCAN+rVV10": -4.603, "rev-vdW-DF2": -4.983, "RPBE": -4.104}, {"member": "bare NiSi(010), in the setting Pnma, whose b is the shortest axis", "note": "Its own record lists a doubt.", "r²SCAN+rVV10": -6.846, "rev-vdW-DF2": -6.996, "RPBE": -6.025}, {"member": "bare RuAl(110)", "note": "Its own record lists a doubt.", "rev-vdW-DF2": -5.241, "r²SCAN+rVV10": -4.951, "RPBE": -4.353}, {"member": "bare RuO₂(110)", "note": "Its own record lists a doubt.", "rev-vdW-DF2": -3.636, "r²SCAN+rVV10": -3.254, "RPBE": -2.766}, {"member": "bare Si(100), with buckled dimers (p(2×2))", "note": "Its own record lists a doubt, and the adatom is only metastable on the surface. A rearranged structure has an adsorption energy of -5.32 eV in r²SCAN+rVV10.", "r²SCAN+rVV10": -5.089, "rev-vdW-DF2": -5.305, "PBEsol": -6.097, "HSE06+D3(BJ)": -4.439}, {"member": "bare TaC(100)", "r²SCAN+rVV10": -4.727, "rev-vdW-DF2": -5.183, "RPBE": -4.245}, {"member": "bare TiC(100)", "r²SCAN+rVV10": -4.131, "rev-vdW-DF2": -4.601, "RPBE": -3.634}, {"member": "bare TiN(100)", "note": "Its own record lists a doubt.", "r²SCAN+rVV10": -3.779, "rev-vdW-DF2": -4.222, "RPBE": -3.226}, {"member": "bare TiN(111), ending in Ti", "note": "Its own record lists a doubt.", "rev-vdW-DF2": -6.736, "r²SCAN+rVV10": -6.167, "RPBE": -5.748}, {"member": "bare WC(0001), ending in W", "r²SCAN+rVV10": -5.872, "rev-vdW-DF2": -6.314, "RPBE": -5.334}, {"member": "bare ZrN(100)", "note": "Its own record lists a doubt.", "r²SCAN+rVV10": -4.537, "rev-vdW-DF2": -4.902, "RPBE": -3.95}, {"member": "bare anatase TiO₂(101)", "note": "Its own record lists a doubt.", "rev-vdW-DF2": -3.071, "PBEsol": -3.786}, {"member": "bare cubic TaN(100), distorted", "note": "Its own record lists a doubt, and the adatom is only metastable on the surface.", "rev-vdW-DF2": -4.842, "RPBE": -3.846}, {"member": "bare monoclinic HfO₂(-111)", "note": "Its own record lists a doubt, and the adatom is only metastable on the surface. A rearranged structure has an adsorption energy of -2.94 eV in r²SCAN+rVV10.", "r²SCAN+rVV10": -2.793, "rev-vdW-DF2": -3.003, "PBEsol": -3.504, "HSE06+D3(BJ)": -2.462}, {"member": "bare monoclinic ZrO₂(-111)", "note": "Its own record lists a doubt, and the adatom is only metastable on the surface. A rearranged structure has an adsorption energy of -2.95 eV in r²SCAN+rVV10.", "r²SCAN+rVV10": -2.839, "rev-vdW-DF2": -3.088, "PBEsol": -3.609, "HSE06+D3(BJ)": -2.535}, {"member": "bare rutile TiO₂(110)", "note": "Its own record lists a doubt.", "r²SCAN+rVV10": -2.647, "rev-vdW-DF2": -2.841, "PBEsol": -3.195, "HSE06+D3(BJ)": -2.337}, {"member": "bare tetragonal W₂N(001), of the β-Mo₂N type", "note": "Its own record lists a doubt, and the adatom is only metastable on the surface.", "rev-vdW-DF2": -6.084, "r²SCAN+rVV10": -5.7, "RPBE": -5.12}, {"member": "bare wurtzite ZnO(10-10)", "note": "Its own record lists a doubt, and the adatom is only metastable on the surface. A rearranged structure has an adsorption energy of -2.45 eV in r²SCAN+rVV10.", "r²SCAN+rVV10": -2.343, "rev-vdW-DF2": -2.546, "PBEsol": -2.754, "HSE06+D3(BJ)": -1.989}, {"member": "bare α-Al₂O₃(0001)", "note": "Its own record lists a doubt.", "r²SCAN+rVV10": -2.107, "rev-vdW-DF2": -2.299, "PBEsol": -2.472, "HSE06+D3(BJ)": -1.914}, {"member": "bare α-quartz SiO₂(0001), closed by siloxane bridges", "note": "Its own record lists a doubt, and the adatom is only metastable on the surface.", "PBEsol": -1.317}, {"member": "bare β-Mo₂N(001)", "note": "Its own record lists a doubt.", "rev-vdW-DF2": -5.606, "r²SCAN+rVV10": -5.146, "RPBE": -4.595}, {"member": "bare β-Si₃N₄(0001)", "r²SCAN+rVV10": -5.043, "rev-vdW-DF2": -5.333, "PBEsol": -5.882, "HSE06+D3(BJ)": -4.616}, {"member": "bare θ-TaN(0001), ending in Ta", "note": "Its own record lists a doubt.", "rev-vdW-DF2": -7.093, "r²SCAN+rVV10": -6.75, "RPBE": -6.204}], "agreement": {"margin": 0.02, "all methods": {"on_each_member's_sign": {"agree": 31, "disagree": 0}, "on_each_pair's_order": {"agree": 426, "disagree": 7, "too_close_to_tell": 2}}, "r²SCAN+rVV10 against rev-vdW-DF2": {"on_each_member's_sign": {"agree": 29, "disagree": 0}, "on_each_pair's_order": {"agree": 401, "disagree": 4, "too_close_to_tell": 1}, "mean_difference": 0.319, "mean_absolute_difference_as_percent_of_the_mean_size": 6.7, "mean_absolute_difference_in_changes_between_members_as_percent_of_their_mean_size": 7.5}, "PBEsol against rev-vdW-DF2": {"on_each_member's_sign": {"agree": 15, "disagree": 0}, "on_each_pair's_order": {"agree": 101, "disagree": 3, "too_close_to_tell": 1}, "mean_difference": -0.516, "mean_absolute_difference_as_percent_of_the_mean_size": 14.0, "mean_absolute_difference_in_changes_between_members_as_percent_of_their_mean_size": 19.4}, "RPBE against rev-vdW-DF2": {"on_each_member's_sign": {"agree": 16, "disagree": 0}, "on_each_pair's_order": {"agree": 119, "disagree": 0, "too_close_to_tell": 1}, "mean_difference": 0.944, "mean_absolute_difference_as_percent_of_the_mean_size": 16.8, "mean_absolute_difference_in_changes_between_members_as_percent_of_their_mean_size": 4.4}, "HSE06+D3(BJ) against rev-vdW-DF2": {"on_each_member's_sign": {"agree": 14, "disagree": 0}, "on_each_pair's_order": {"agree": 90, "disagree": 1}, "mean_difference": 0.625, "mean_absolute_difference_as_percent_of_the_mean_size": 16.7, "mean_absolute_difference_in_changes_between_members_as_percent_of_their_mean_size": 16.7}}}]}